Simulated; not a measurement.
{"formula": "Cu2ZnGeSe4", "space_group": "I-4", "property": "Bader charges", "method": {"name": "r²SCAN, with Bader's analysis of the density", "program": "our DFT code", "known_error": "In our tests on over 100 crystals, our DFT code's and VASP's mean charges of an element differed by 0.01 e in the median, and by about 0.3 e at most, in perchlorates, where our DFT code's match a calculation with all the electrons."}, "notes": ["A Bader charge is not an oxidation state: in a salt it's usually smaller, and in an alloy it also counts how the atoms share the space.", "Our own script averages the atoms' charges, and gives any maximum of the density on a bond between two like atoms of a non-metal or metalloid to those atoms.", "The remaining notes are on the crystal's structure and ground state.", "r²SCAN puts Cu's and Ag's filled d levels too high, so such a compound's gap is typically 0.6 to 1.1 eV too narrow, and can close."], "values": {"mean_charges_e": {"Cu": 0.43, "Zn": 0.81, "Ge": 0.97, "Se": -0.66}, "mean_basin_volumes_Å3": {"Cu": 15.2, "Zn": 14.6, "Ge": 16.6, "Se": 28.1}}, "structure": {"cell": {"a": 5.599, "c": 11.109}, "sites": [["Cu", "2a", 0, 0, 0], ["Cu", "2c", 0, 0.5, 0.25], ["Zn", "2b", 0, 0, 0.5], ["Ge", "2d", 0, 0.5, 0.75], ["Se", "8g", 0.2462, 0.2452, 0.1256]], "relaxed_in": "r²SCAN", "starting_structure": "a calculated one from the Open Quantum Materials Database"}, "ground_state": {"method": "r²SCAN", "program": "our DFT code", "energy_above_hull_meV_per_atom": 3, "magnetic_order": "none"}, "run_times": {"this_property": ["Our DFT code, r²SCAN single point with Bader charges (8 atoms, 245 k-points): 15 s on 4 vCPUs (AMD EPYC)."]}}